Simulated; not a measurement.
{"formula": "CrMn2Ni", "space_group": "P4/mmm", "property": "orbital make-up of the electronic states", "method": {"name": "r²SCAN, with Löwdin's projections of the states", "program": "our DFT code", "known_error": "In our tests on 61 crystals, our DFT code and VASP agreed within 0.05 eV on a centre and 1 point on a share nine times in ten, but another choice of orbitals often changes a share by 10 to 60% of itself, and typically moves a centre by 0.1 eV, or by 0.3 for an early metal's d and 0.7 for a metal's p."}, "notes": ["Our DFT code projects the states on free atoms' orbitals, made orthogonal by Löwdin's method, and our own script averages over energy, so counts and shares are approximate.", "A shell's centre is the mean energy of the middle 80% of its filled states, over all its element's atoms, and its marks are the means around their 10% and 90% points. Its count includes its share of the bonds, so a formally empty shell has one too.", "Energies are from the Fermi level, and states are counted down to −12 eV, or −17 for Cr 3d. A shell may have gaps between its marks, so its centre is a mean and needn't be a level. Weight in a distant band can pull a mark far out, and the centre too.", "Densities of states are of both spins, and are converged to about 5%, except beside narrow peaks and in dips. Those at the Fermi level are averaged over about 0.1 eV, so beside a steep edge they take in its tail.", "The rest of the states lies in shells that aren't named, such as most elements' outer s, or in no orbital, as between the atoms. Most metals' empty p shells aren't projected on, so their neighbours' counts and shares take in part of that weight.", "The remaining notes are on the crystal's structure and ground state.", "r²SCAN can give a metal moments that are too large, or that the real one lacks, and can choose the wrong order.", "r²SCAN's large moments on Mn made several metals' volumes over 5% too large in our tests."], "values": {"filled_shells": {"Cr 3d": {"electrons_per_atom": 5.1, "centre_eV": -2.81, "lower_mark_eV": -4.4, "upper_mark_eV": -1.4}, "Mn 3d": {"electrons_per_atom": 5.6, "centre_eV": -3.35, "lower_mark_eV": -4.9, "upper_mark_eV": -1.8}, "Ni 3d": {"electrons_per_atom": 8.8, "centre_eV": -2.75, "lower_mark_eV": -4.5, "upper_mark_eV": -1.7}}, "states_at_the_fermi_level_per_eV_per_atom": 0.49, "mean_states_per_eV_per_atom_in_ranges_from_the_fermi_level": {"−1.5 to 0 eV": 0.36, "−0.3 to 0 eV": 0.45, "0 to 0.3 eV": 0.59, "0 to 1.5 eV": 1.15}, "shares_at_the_fermi_level_percent": {"Ni 3d": 35, "Cr 3d": 25, "Mn 3d": 17, "the rest": 23}, "states_at_the_fermi_level_per_eV_per_atom_of_its_element": {"Cr 3d": 0.49, "Mn 3d": 0.17, "Ni 3d": 0.67}}, "structure": {"cell": {"a": 3.001, "c": 5.807}, "sites": [["Cr", "1a", 0, 0, 0], ["Mn", "2h", 0.5, 0.5, 0.259], ["Ni", "1b", 0, 0, 0.5]], "relaxed_in": "r²SCAN", "starting_structure": "a calculated one from the Alexandria database"}, "ground_state": {"method": "r²SCAN", "program": "our DFT code", "energy_above_hull_meV_per_atom": 0, "magnetic_order": "ferrimagnetic"}, "notes_on_the_results": {"notes": ["Within 1.5 eV of the Fermi level the density of states, per eV and atom and averaged over about 0.1 eV, is highest (1.46) at +1.20 eV. Within 1.5 eV of the Fermi level it is lowest (0.21) at −0.55 eV."]}, "run_times": {"this_property": ["Our DFT code, r²SCAN single point with density of states (4 atoms, 864 k-points, 5,808-point k-mesh for the density of states, spin-polarised): 1.8 min on 4 vCPUs (Intel Xeon)."]}}